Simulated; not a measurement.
{"title": "A matched pair for the selective deposition of Mo: MoF₆, with butanal as the inhibitor, on Mo(110) and on Si₃N₄", "precursor": "MoF₆ [molybdenum hexafluoride]", "inhibitor": "butanal", "co-reactant": "H₂ [hydrogen]", "series": ["Selective deposition: each precursor, after butanal, on two surfaces. The first is bare Mo(110), and the second is amorphous Si₃N₄ with 4.3 NH₂ and 4.3 NH per nm²", "Selective deposition: MoF₆ [molybdenum hexafluoride], after each inhibitor, on two surfaces. The first is bare Mo(110), and the second is amorphous Si₃N₄ with 4.3 NH₂ and 4.3 NH per nm²"], "method": "Plane-wave PAW DFT, on periodic slabs. Learned potentials quenched any glass and proposed the poses and paths, and r²SCAN+rVV10 refined the lowest, so it gives the structures, bond lengths and charges. The other functionals' energies are single points on those structures, with hybrids only where the slab has a gap. A lower pose or path may exist, and only a few sorts of first reaction were searched. On a layer those were up to three sorts at what is left of the surface, and one attack on the inhibitor.", "known_errors": "Such calculations failed our test of whether they predict a measured selectivity. A kinetic rule, which we fixed beforehand, turned their energies into a call of growth on one surface, on the other, or with no selectivity. It was right for 22 of 50 published cases (44%), where always saying “no selectivity” is right for 25. Of the 25 selective cases it got 6 and had 3 backwards, and it called 9 of the other 25 selective. Where all the functionals agreed it was right for 19 of 38. On 24 further cases it got 11, as does that same guess. This tests the slabs, the energies and that rule together, and says nothing of any one energy's accuracy. The simpler comparisons of rates that are given here weren't tested themselves, and neither they nor the methods' agreement should be read as a forecast of whether or where a film grows. Each surface is one small, ideal patch, which is taken to stay as it is. A rate is that of the most reactive site that was found, however scarce, so a face with few such sites can seem as reactive as one with many. Steps, grain boundaries, dirt, later reactions, the precursor's decomposition in the gas and the growth of nuclei are left out, so a ratio of first steps' rates isn't a film's selectivity. This method's transition states missed our check against measurements: r²SCAN+rVV10 put 18 of 19, mostly of small molecules on silicon and metals, lower against the gas than experiments do, and was off by 0.38 eV on average (76% of their mean size, or 3.7 decades in a rate at 250 °C), and rev-vdW-DF2 by 0.30 eV (59%). A second check judged r²SCAN+rVV10's mean errors by pass marks that we fixed beforehand. Its measurements are mostly of small molecules, and its desorptions mostly of weakly bound ones, near 200 K. The 55 free-energy barriers to desorption from metals were 22% off, mostly too high, which passes, but is no better than guessing one value for all (rev-vdW-DF2 was 30% off, mostly too low, and misses). Without Au and Ag r²SCAN+rVV10's error is 32%, which would miss. The 31 on bare oxides and graphite were 18% off, which passes (rev-vdW-DF2 was 29% off, and misses). The 20 prefactors of desorption were 1.5 decades off, mostly too high, which only just passes, but is no better than guessing one value for all. The 16 free-energy barriers to a first reaction on metals were 26% off, mostly too low, which misses (rev-vdW-DF2 was 26% off, mostly too low, and misses). The 14 free-energy barriers to a layer's decomposition on metals were 51% off, mostly too high, which misses, and is no better than guessing one value for all (rev-vdW-DF2 was 50% off, and misses). The worst was four times too high, in a perfect layer that left its fragments no free site, and 3 more layers gave no value. The 10 chances that a precursor reacts at a collision were 4.2 decades off, too high in 8, which misses, and is no better than guessing one value for all (rev-vdW-DF2 was 4.0 decades off, too high in 8, and misses). About half of those references are our estimates from the dose that saturates a face, whereas the calculation is for its best site. The 12 chances that H₂ or CH₄ reacts at a collision with a metal were 1.6 decades off, too high in 12, which passes (rev-vdW-DF2 was 1.0 decades off, too high in 10, and passes). The 43 full layers' densities were 27% off, which misses. On metals the outcome was right for 42 of 43 molecules that react on heating, and 18 of 27 that leave whole, which misses. Another 5 of its slowest cases hadn't ended. No rate was checked for a precursor of Mo, Ru or Hf, on a native oxide, or for any precursor on a layer. The Si₃N₄ slab isn't in its lowest form. The values here count from the slab as it was prepared, unless they say otherwise.", "definitions": "Energies are electronic ones, in eV, with no zero-point term. A binding energy, a top and a reaction energy count from the surface and the molecule apart, and are negative where they lie lower. A reaction's top is its highest saddle, or what stands in for one, and its products may lie higher still. Its barrier is that top above the whole molecule's bound state, as it's given. No barrier was searched between that state and the gas or a path's start, so the desorption barrier is taken as the binding's size. A reaction's values are those of the site where its path was followed, and its product may lie lower at another. A table of the fastest reaction's rates takes each method's own fastest at each temperature. But on a layer each reaction's way in from the gas was followed too, and gives the top where it's the harder step. A layer's loss counts from the intact layer, with any co-reactant apart. It's that of one of the better-held molecules, so a weaker one may go sooner, and the last ones later. A method that has no value for it is given r²SCAN+rVV10's in the fates. Those and the uptakes are a freshly dosed layer's, before any co-reactant. A star marks what is bound to the surface, and ·H a molecule or ligand that has taken up a hydrogen.", "rates": {"about": "Rates are by transition-state theory, from each named method's energies on r²SCAN+rVV10's structures, with a value for each temperature. The spread is the range of the methods' logarithms. rev-vdW-DF2 and optB88-vdW are close kin, so their agreement shows little. Gases are ideal, with their translation, rigid rotation, symmetry number and spin. Calculated vibrations are r²SCAN+rVV10's harmonic ones, of the whole molecule and of the surface's light atoms that it engages. A small imaginary one counts as real, and any under 50 cm⁻¹ is raised to that. Vibrations from the clean face are r²SCAN+rVV10's harmonic ones for the same sort of state without the inhibitor, so they leave out any entropy that crowding takes. Estimated vibrations come from a rule of ours, which turns a gas's rigid motions into soft vibrations and is fitted to calculated ones, so their prefactors are only typical ones. On 919 calculated states, most of them outside that fit, it misses the free energy's thermal part by 12% on average (about 13-fold in a rate at 280 °C), and by far more with bulky ligands, so it's shifted to match a like calculated state where there is one. Every site is taken to cover 0.2 nm², to match the calculated one, to ignore its neighbours and to trap each molecule that strikes it while it's empty. Desorption follows from that by detailed balance. “At once” marks a constant over kT/h, about 10¹³ s⁻¹, where this theory fails and no spread is given. A reaction's rate is how fast an unreacted site is converted for good, if that were its only reaction. A product can fall back until its by-product leaves, or until a further step uses it up, which is assumed to take a second. Only the time that a site spends unreacted is counted, so a rate can exceed that step's. A reaction with no barrier, whose product lies below the bound molecule, is taken straight from the gas, with no wait as that molecule, so its rate is an upper limit. A layer's group that leaves as a molecule counts as lost only once it's in the gas. An H atom that splits off an arriving molecule on a metal is assumed not to return. The rate includes the wait for a molecule, so it can't exceed the collisions, and methods that all reach that limit may still differ on the barrier. Tunnelling, other conformers and a weakly bound molecule's free gliding are left out, so the spread isn't the whole error. These are single steps on an ideal face, and not rates of growth.", "celsius": [250, 400, 550], "pressures_Pa": {"precursor": 10, "inhibitor": 100, "co-reactant": 100}}, "surfaces": {"Mo(110)": {"is": "bare Mo(110)", "work_function_eV": {"r²SCAN+rVV10": 4.74}}, "Si₃N₄": {"is": "amorphous Si₃N₄ with 4.3 NH₂ and 4.3 NH per nm²", "note": "This is one patch of 1.2 nm² of one glass, whose sites differ from each other and from other patches'. Its top has tetrahedra that share an edge, which may be unusually reactive.", "slab's_band_edges_from_the_vacuum_eV": {"r²SCAN+rVV10": {"highest_filled": -4.53, "lowest_empty": -0.76}, "HSE06-D3(BJ)": {"highest_filled": -5.15, "lowest_empty": -0.75}}}}, "precursor_on_the_clean_surfaces": {"Mo(110)": {"cell": "1.12 nm², 64 atoms before the gas, 3×3 k-points and 570 eV", "whole_molecule": {"held_by": "4 bonds between its F and the face's Mo and 2 bonds between its Mo and the face's Mo", "shortest_distances_Å": {"its F to the face's Mo": 2.07, "its Mo to the face's Mo": 3.21}, "its_most_stretched_bond": "Mo–F, by 13%", "bader_charge_of_the_bound_molecule_e": -1.64, "binding_energy_eV": {"r²SCAN+rVV10": -3.39, "rev-vdW-DF2": -2.59, "optB88-vdW": -2.79, "spread": "0.80 eV (24%)"}, "vibrations": "calculated", "desorption": {"log10_prefactor_per_second_at_400_C": 15.7, "log10_rate_constant_per_second": {"r²SCAN+rVV10": [-15.9, -8.8, -4.3], "rev-vdW-DF2": [-8.1, -2.8, 0.6], "optB88-vdW": [-10.0, -4.3, -0.7], "spread": [7.8, 6.0, 4.9]}}}, "fastest_reaction_by_r²SCAN+rVV10_at_400_C": {"equation": "MoF₆ → MoF₄* + F* + F*", "doubts": ["Some of these results are doubtful; see the notes after them."], "sort": "a reaction in which its Mo–F bond parts", "bader_charge_of_the_gas's_atoms_at_its_end_e": -3.02, "reaction_energy_eV": {"r²SCAN+rVV10": -6.16, "rev-vdW-DF2": -5.26, "optB88-vdW": -5.4, "spread": "0.90 eV (15%)"}, "vibrations": "calculated", "notes_on_the_results": {"doubts": ["No barrier was found on the path to its product, so its rate is an upper limit.", "Its reaction energy is that of a lower form of the product, to which no way was calculated."]}}, "other_reactions": [{"equation": "MoF₆ → MoF₄* + F* + F*, in which further bonds part too", "doubts": ["Some of these results are doubtful; see the notes after them."], "r²SCAN+rVV10": {"reaction_energy_eV": -6.08}, "notes_on_the_results": {"doubts": ["Bonds other than its own changed too, and the energies include that.", "Its reaction energy is that of a lower form of the product, to which no way was calculated."]}}]}, "Si₃N₄": {"cell": "1.16 nm², 105 atoms before the gas, 1×1 k-points and 570 eV", "whole_molecule": {"held_by": "1 bond between its Mo and the face's N and 4 hydrogen bonds between its F and the face's H", "shortest_distances_Å": {"its Mo to the face's N": 2.32, "its F to the face's H": 2.12}, "bader_charge_of_the_bound_molecule_e": -0.38, "binding_energy_eV": {"r²SCAN+rVV10": -1.23, "rev-vdW-DF2": -0.95, "optB88-vdW": -1.14, "HSE06-D3(BJ)": -1.15, "spread": "0.28 eV (23%)"}, "vibrations": "calculated", "desorption": {"log10_prefactor_per_second_at_400_C": 17.3, "log10_rate_constant_per_second": {"r²SCAN+rVV10": [7.0, 9.3, 10.8], "rev-vdW-DF2": [9.7, 11.4, 12.5], "optB88-vdW": [7.9, 10.0, 11.3], "HSE06-D3(BJ)": [7.8, 9.9, 11.3], "spread": [2.7, 2.1, 1.7]}}}, "fastest_reaction_by_r²SCAN+rVV10_at_400_C": {"equation": "N–H* + MoF₆ → N–MoF₅* + HF", "doubts": ["Some of these results are doubtful; see the notes after them."], "sort": "exchange of its F with the face's N–H", "lengths_at_its_top_Å": {"N–H, parting": 1.43, "Mo–F, parting": 1.9, "Mo–N, forming": 2.2}, "reaction_energy_with_the_by_product_in_the_gas_eV": {"r²SCAN+rVV10": -0.37, "rev-vdW-DF2": -0.33, "optB88-vdW": -0.47, "HSE06-D3(BJ)": -0.64, "spread": "0.31 eV (84%)"}, "desorption_barrier_of_the_by_product_eV": {"r²SCAN+rVV10": 0.44, "rev-vdW-DF2": 0.39, "optB88-vdW": 0.44, "HSE06-D3(BJ)": 0.35, "spread": "0.09 eV (20%)"}, "vibrations": "calculated", "log10_prefactor_per_second_at_400_C": 12.1, "notes_on_the_results": {"doubts": ["Another proposed path, which might be lower, came to nothing in DFT."]}}, "other_reactions": [{"equation": "MoF₆ → MoF₅* + F*, opening one of the face's Si–N bonds", "r²SCAN+rVV10": {"reaction_energy_eV": -1.85}, "notes_on_the_results": {"doubts": ["At 400 °C its product mostly falls back."]}}]}}, "inhibitor_on_the_clean_surfaces": {"Mo(110)": {"cell": "1.12 nm², 64 atoms before the gas, 3×3 k-points and 540 eV", "whole_molecule": {"held_by": "2 bonds between its O and the face's Mo and 4 bonds between its C and the face's Mo", "shortest_distances_Å": {"its O to the face's Mo": 2.08, "its C to the face's Mo": 2.26}, "its_most_stretched_bond": "C–O, by 18%", "bader_charge_of_the_bound_molecule_e": -1.02, "binding_energy_eV": {"r²SCAN+rVV10": -2.6, "rev-vdW-DF2": -2.31, "optB88-vdW": -2.25, "spread": "0.35 eV (13%)"}, "vibrations": "calculated", "desorption": {"log10_prefactor_per_second_at_400_C": 18.4, "log10_rate_constant_per_second": {"r²SCAN+rVV10": [-6.2, -0.7, 2.7], "rev-vdW-DF2": [-3.4, 1.5, 4.5], "optB88-vdW": [-2.9, 1.9, 4.9], "spread": [3.3, 2.6, 2.2]}}}, "fastest_reaction_by_r²SCAN+rVV10_at_400_C": {"equation": "butanal → C₄H₇O* + H*, by C–H scission", "doubts": ["Some of these results are doubtful; see the notes after them."], "sort": "scission of one of its C–H bonds", "lengths_at_its_top_Å": {"C–H, parting": 1.58}, "bader_charge_of_the_gas's_atoms_at_its_end_e": -1.55, "vibrations": "calculated", "log10_prefactor_per_second_at_400_C": 13.2, "notes_on_the_results": {"doubts": ["By r²SCAN+rVV10 at 400 °C its H could return within a second, so its rate holds only if that H is carried off."]}}}, "Si₃N₄": {"cell": "1.16 nm², 105 atoms before the gas, 1×1 k-points and 540 eV", "whole_molecule": {"held_by": "1 hydrogen bond between its O and the face's H", "shortest_distances_Å": {"its O to the face's H": 2.05}, "bader_charge_of_the_bound_molecule_e": -0.04, "binding_energy_eV": {"r²SCAN+rVV10": -0.71, "rev-vdW-DF2": -0.63, "optB88-vdW": -0.8, "HSE06-D3(BJ)": -0.74, "ωB97M-V": -0.75, "spread": "0.17 eV (24%)"}, "vibrations": "calculated", "desorption": {"log10_prefactor_per_second_at_400_C": 16.7, "log10_rate_constant_per_second": {"r²SCAN+rVV10": [11.2, 12.5, 13.2], "rev-vdW-DF2": [12.0, 13.1, "at once"], "optB88-vdW": [10.4, 11.8, 12.7], "HSE06-D3(BJ)": [11.0, 12.3, 13.0], "ωB97M-V": [10.9, 12.2, 13.0], "spread": [1.6, 1.3, null]}}}, "fastest_reaction_by_r²SCAN+rVV10_at_400_C": {"equation": "butanal → C₄H₈O*, with new covalent bonds", "doubts": ["Some of these results are doubtful; see the notes after them."], "sort": "a reaction in which the face's Si–N bond parts", "lengths_at_its_top_Å": {"Si–N, parting": 1.89, "O–Si, forming": 2.53, "C–N, forming": 1.55}, "bader_charge_of_the_gas's_atoms_at_its_end_e": -0.49, "vibrations": "calculated", "log10_prefactor_per_second_at_400_C": 11.1, "notes_on_the_results": {"doubts": ["By r²SCAN+rVV10 at 400 °C its product mostly falls back, so its rate rests on the assumed further step, and would be higher if that is quicker."]}}, "other_reactions": [{"equation": "N–H* + butanal → N–(butanal·H)* (one of its paths)", "doubts": ["Some of these results are doubtful; see the notes after them."], "notes_on_the_results": {"doubts": ["At 400 °C its product mostly falls back.", "A neighbouring proton served, and at the path's end its group hasn't got the reacting group's own in return.", "Its reaction energy is that of a lower form of the product, to which no way was calculated."]}}, {"equation": "N–H* + butanal → N–(butanal·H)* (one of its paths)", "doubts": ["Some of these results are doubtful; see the notes after them."], "notes_on_the_results": {"doubts": ["At 400 °C its product mostly falls back.", "Its reaction energy is that of a lower form of the product, to which no way was calculated."]}}, {"equation": "NH₂* + butanal → N=C₄H₈* + H₂O"}]}}, "inhibitor_layers": {"Mo(110)": {"form": "a layer of C₄H₇O from butanal, held by O–Mo and C–Mo bonds (butanal → C₄H₇O* + ½ H₂)", "molecules_in_the_cell": 9, "molecules_per_nm2": 5.9, "height_Å": 5.9, "bonds_to_the_face": {"C–Mo": {"for_each_molecule": 2.0, "mean_Å": 2.39}, "O–Mo": {"for_each_molecule": 2.4, "mean_Å": 2.19}}, "share_of_the_face_hidden_from_above": 1.0, "widest_opening_from_above_Å": 0.3, "widest_opening_with_one_missing_Å": 0.4, "energy_of_adding_the_first_eV": {"r²SCAN+rVV10": -2.38, "rev-vdW-DF2": -2.19, "optB88-vdW": -2.13, "spread": "0.25 eV (11%)"}, "loss_by_H₂": {"equation": "C₄H₇O* + H₂ → butanal + H*", "doubts": ["Some of these results are doubtful; see the notes after them."], "reaction_energy_with_the_by_product_in_the_gas_eV": {"r²SCAN+rVV10": 0.95, "rev-vdW-DF2": 0.86, "optB88-vdW": 1.01, "spread": "0.15 eV (16%)"}, "vibrations": "calculated", "log10_rate_per_molecule_per_second": {"r²SCAN+rVV10": [-3.7, -1.8, -0.6], "rev-vdW-DF2": [-4.6, -2.5, -1.1], "optB88-vdW": [-3.6, -1.7, -0.5], "spread": [1.0, 0.8, 0.6]}, "notes_on_the_results": {"doubts": ["Its saddle is very loose, or another motion's.", "This is of H₂'s binding. No bound state of the whole molecule was found.", "The layer is crowded, in that its weakest molecule gains 1.8 eV less than a lone one in r²SCAN+rVV10. Any one molecule's loss can relieve that, so a fast loss may only thin the layer."]}}}, "Si₃N₄": {"doubts": ["Some of these results are doubtful; see the notes after them."], "height_Å": 5.4, "bonds_to_the_face": {"C–N": {"mean_Å": 1.43}, "O–Si": {"mean_Å": 1.67}}, "face's_protons_left_in_the_cell": {"N–H": 15}, "energy_of_adding_the_first_eV": {"r²SCAN+rVV10": -1.64, "rev-vdW-DF2": -1.47, "optB88-vdW": -1.55, "HSE06-D3(BJ)": -1.67, "ωB97M-V": -1.63, "spread": "0.20 eV (12%)"}, "notes_on_the_results": {"doubts": ["By r²SCAN+rVV10 this form wouldn't be taken up in 100 s at 100 Pa and then stay for a second, between 100 and 300 °C, so the layer may not form.", "The layer that we call full hides 18% of the face, not counting the face's own groups, and has an opening 9.6 Å wide. One more molecule can be added, and only our criterion on its energy stops the layer there."]}}}, "precursor_on_a_full_layer": {"Si₃N₄": "It wasn't calculated, since this layer isn't shown to stay at any of these temperatures, by any of the methods."}, "precursor_on_a_layer_with_one_molecule_missing": {"Mo(110)": {"cell": "1.54 nm², with 184 atoms in the slab and its layer, 2×2 k-points and a cutoff of 570 eV", "doubts": ["Some of these results are doubtful; see the notes after them."], "whole_molecule": {"held_by": "the charge that it has traded with the surface, with no bond or hydrogen bond, going by distances", "shortest_distances_Å": {"its F to an inhibitor's H": 2.26}, "height_of_its_Mo_above_the_undisturbed_layer's_highest_heavy_atom_Å": 1.1, "bader_charge_of_the_bound_molecule_e": -0.82, "binding_energy_eV": {"r²SCAN+rVV10": -1.72, "rev-vdW-DF2": -1.41, "optB88-vdW": -1.63, "spread": "0.31 eV (18%)"}, "vibrations": "estimated", "desorption": {"log10_prefactor_per_second_at_400_C": 15.3, "log10_rate_constant_per_second": {"r²SCAN+rVV10": [0.1, 3.5, 5.7], "rev-vdW-DF2": [3.1, 5.8, 7.5], "optB88-vdW": [1.0, 4.2, 6.2], "spread": [3.0, 2.3, 1.8]}}}, "notes_on_the_results": {"doubts": ["The bound precursor is partly or wholly an ion, with no bond to the face or the layer. Such ions repel, so this binding holds only for about one to a cell, and doesn't show that they would fill the sites. No hybrid checked that transfer of charge, which semilocal functionals tend to overstate."]}}, "Si₃N₄": "It wasn't calculated, since this layer isn't shown to stay at any of these temperatures, by any of the methods."}, "comparison": {"about": "These are calculated steps on ideal slabs, and no forecast of whether or where a film grows, even where the methods agree. A rule that we built on such steps called 22 of 50 published cases of selective deposition rightly (44%), where always saying “no selectivity” gets 25. What follows comes from the same states as the rates above. The precursor's uptake is how often an empty site gains it for at least a second. Where the bound molecule stays that long, every collision is assumed to count, less any that a calculated saddle before that state turns back. Otherwise it's the collisions times the chance of its likeliest reaction that leaves its central atom there. It has a range where a product can fall back or carry that atom off, or where the whole molecule, if it ignored its neighbours, would fill most sites but leaves within a second, as the further step that uses that state up takes a second or no time. Where r²SCAN+rVV10 has a by-product leave within that second, its calculated exit is the further step, and gives no range. By our own criterion the inhibitor stays where a lone molecule takes the layer's form within 100 s at 100 Pa, and then can't return to the gas within a second. A form that loses an H to a metal, or an acidic one to a bare metallic nitride's N or a metal's adsorbed O (whose hop to the metal is assumed), stays instead unless it's over 0.2 eV uphill in free energy, with that H adsorbed or gone as H₂ at 0.1 Pa, and always where we lack the H's energy. The layer is then taken to be complete, unless heat removes one of its molecules, or takes one over the top of a scission on a metal (other than a β hydrogen's), within a second, which may only thin it, and the precursor then has no rate. Nor has it where a form that wouldn't last crosses such a top, or loses one of two fragments other than H, sooner than it returns to the gas. Otherwise, where no form stays the surface is taken to be clean, though a few molecules may still break there, and where only another form does, whose layer wasn't calculated, the precursor has no rate. A layer is full by our own cut-off on what a further molecule gains, and a missing molecule's site is as it was before the inhibitor came. Further bonds, cross-links and reactions of a molecule's leftover ligands are left out, and only a few sorts of loss were searched. A form that has given off a by-product is assumed not to return, though on a hydroxylated oxide it might, by taking a neighbouring OH's proton.", "the_inhibitor's_fate": {"Mo(110)": {"note": "These leave out its decomposition, which has no calculated rate.", "r²SCAN+rVV10": ["stays unless it decomposes", "stays but may not fill its layer", "stays but may not fill its layer"], "rev-vdW-DF2": ["stays but may not fill its layer", "stays but may not fill its layer", "stays but may not fill its layer"], "optB88-vdW": ["stays but may not fill its layer", "stays but may not fill its layer", "stays but may not fill its layer"]}, "Si₃N₄": {"r²SCAN+rVV10": ["reacts too slowly to stay", "doesn't stay", "doesn't stay"], "rev-vdW-DF2": ["reacts too slowly to stay", "doesn't stay", "doesn't stay"], "optB88-vdW": ["reacts too slowly to stay", "doesn't stay", "doesn't stay"], "HSE06-D3(BJ)": ["reacts too slowly to stay", "doesn't stay", "doesn't stay"], "ωB97M-V": ["reacts too slowly to stay", "doesn't stay", "doesn't stay"]}}, "log10_of_the_precursor's_uptake_on_Mo(110)_over_that_on_Si₃N₄": {"without the inhibitor": {"r²SCAN+rVV10": [1.0, 1.7], "rev-vdW-DF2": [2.9, 3.3], "optB88-vdW": [0.5, 1.8, "1.4 to 2.4"]}}, "at_400_C": {"the inhibitor": "By r²SCAN+rVV10, on Mo(110) the inhibitor stays but may not fill its layer, and on Si₃N₄ it doesn't stay. On Mo(110) H₂ removes a better-held molecule of the layer in very roughly 10^2 s (C₄H₇O* + H₂ → butanal + H*, +0.9 eV), which may only thin it, as it's crowded. What that leaves can differ from the calculated gap. On Mo(110) the full layer's free energy is about 0.4 eV a cell above that of 6 of its 9 molecules, with its by-product at 0.1 Pa, so it may not fill. On Mo(110) no rate is given for the layer's loss by heat. The film's own surface is like Mo(110), so in this model further doses of the inhibitor would fare on the film as they do there.", "without the inhibitor": "By r²SCAN+rVV10, on Mo(110) the precursor binds by 3.4 eV and stays, and is assumed to be taken up at every collision, which is an upper limit, as any barrier on its way in is left out. On Si₃N₄ the precursor is taken up by reacting (N–H* + MoF₆ → N–MoF₅* + HF), at about 10^3 s⁻¹. Its calculated uptake is at least tenfold faster on Mo(110) by all 3 methods. It's over 1 s⁻¹ on both by all 3 methods."}}, "run_times": {"about": "Measured hours of all the calculations that this pair draws on, most of which other records share. A card is a GPU.", "programs": ["dft", "dft", "PET-MAD-S 1.6.0", "dft-python", "simple-dftd3 1.7"], "r²SCAN+rVV10": {"core_hours": 3448.67, "card_hours": 0.29}, "rev-vdW-DF2": {"core_hours": 290.97}, "optB88-vdW": {"core_hours": 283.06}, "HSE06-D3(BJ)": {"core_hours": 1.77, "card_hours": 0.15}, "ωB97M-V": {"core_hours": 11.57, "card_hours": 0.16}, "searches, and other runs": {"core_hours": 735.07, "card_hours": 0.32}}}